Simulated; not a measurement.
{"formula": "CaCrNpO6", "space_group": "C2/c", "property": "relaxed structure and formation energy", "method": {"name": "r²SCAN", "program": "dft", "known_error": "On compounds of Pa to Cm in our tests, with or without rVV10, it missed over 50 measured formation enthalpies by 0.07 to 0.08 eV per atom and 147 volumes by 2.2% on average."}, "notes": ["A learned potential took the relaxation's first steps, and DFT finished it. No distortion of lower symmetry was looked for, except any that an order of spins or orbitals brings, so the crystal may be unstable against one.", "The values with spin–orbit coupling rest on a further run, with no atom moved and the spins started along c. All the others leave it out. With Pa to Cm we haven't tested the coupling's effect on the formation energy against measurement, and it can differ much between functionals and between programs.", "The hull is built from a list of measured and predicted phases of these elements, in the same method. Most of those were relaxed by a learned potential and then loosely by DFT, which in a few left the potential's cell as it was.", "In our tests the cohesive energies of 22 transition metals missed by 0.4 eV per atom on average, and a compound carries its elements' errors in proportion.", "In our tests the cohesive energies of Th to Cm missed by up to 1 eV per atom.", "A label such as O1 counts that element's sites, in the structure's order.", "Our list of phases has no other structure of this formula, so none was compared.", "A partly filled 5f shell has several states in r²SCAN, and a calculation can end in one that is up to 0.1 eV per atom above the lowest, with another gap and another ranking of the magnetic orders. An order of the 5f electrons can distort a crystal far more here than it really does: in our tests it strained a cubic one by 3.5%.", "The moments on neptunium are the spins alone, without the orbital moment, which opposes the spin and is usually as large or larger. The real moments on neptunium, and their order, may be quite different, or they may vanish.", "Neptunium has no stable isotope, so this crystal is radioactive.", "r²SCAN can choose the wrong magnetic order, or give one to a crystal that really has none."], "caution": "Some of these results are doubtful; see the notes after them.", "values": {"formation_energy_eV_per_atom": -2.835, "energy_above_hull_meV_per_atom": 81, "cohesive_energy_eV_per_atom": 5.83, "band_gap_eV": 0.58, "gap_is_direct": false, "least_direct_gap_eV": 0.76, "density_g_per_cm3": 5.9, "volume_Å3_per_atom": 13.29, "magnetic_order": "ferromagnetic", "kind_of_order_is_decided_in_this_method": false, "net_moment_μB_per_formula_unit": 3.0, "formation_energy_with_spin_orbit_eV_per_atom": -2.866, "band_gap_with_spin_orbit_eV": 0.57, "dimensions_of_bonding": 3, "is_polar": false, "nearest_neighbours_Å": {"Cr–O": 1.8, "Np–O": 2.01, "Ca–O": 2.37}, "neighbours": {"Ca": "6 O (2 at 2.37, 2 at 2.39 and 2 at 2.40 Å) [CaO₆ octahedron]", "Cr": "6 O (2 at 1.80, 2 at 1.98 and 2 at 1.99 Å) [CrO₆ octahedron, uneven bonds, angles 79 to 99°]", "Np": "6 O (2 at 2.01, 2 at 2.02 and 2 at 2.18 Å) [NpO₆ octahedron, angles 76 to 97°]", "O1": "1 Cr at 1.99 Å, 1 Np at 2.01 Å and 1 Ca at 2.39 Å", "O2": "1 Cr at 1.80 Å, 1 Np at 2.18 Å and 1 Ca at 2.37 Å", "O3": "1 Cr at 1.98 Å, 1 Np at 2.02 Å and 1 Ca at 2.40 Å"}, "shortest_distances_of_other_pairs_Å": {"Cr–Np": 3.03, "Ca–Cr": 3.8, "Ca–Np": 3.88}, "lowest_mixture_of_other_formulas": [{"formula": "CaCrO4", "space_group": "I4_1/amd", "share_of_atoms": 0.667, "formation_energy_eV_per_atom": -2.529, "structure_is_from": "the Materials Project"}, {"formula": "NpO2", "space_group": "Fm-3m", "share_of_atoms": 0.333, "formation_energy_eV_per_atom": -3.689, "structure_is_from": "the Materials Project"}], "energy_above_that_mixture_meV_per_atom": 81}, "structure": {"cell": {"a": 5.389, "b": 8.965, "c": 9.903, "beta": 91.3}, "sites": [["Ca", "4a", 0, 0, 0], ["Cr", "4e", 0, 0.3218, 0.25], ["Np", "4e", 0, 0.6663, 0.25], ["O", "8f", 0.1392, 0.4931, 0.3554], ["O", "8f", 0.1573, 0.1908, 0.3602], ["O", "8f", 0.1924, 0.1782, 0.8555]], "relaxed_in": "r²SCAN", "before_relaxation": {"source": "a calculated one from the Alexandria database", "space_group": "P-31c", "cell": {"a": 5.352, "c": 10.058}, "sites": [["Ca", "2b", 0, 0, 0], ["Cr", "2c", "1/3", "2/3", 0.25], ["Np", "2d", "2/3", "1/3", 0.25], ["O", "12i", 0.0012, 0.3616, 0.1429]]}}, "notes_on_the_results": {"notes": ["The crystal's relaxation began in space group P-31c with 18 atoms in the primitive cell, and didn't keep that symmetry.", "Through its 6 O, Ca shares corners with 6 Cr and 6 Np. Through its 6 O, Cr shares edges with 3 Np, and corners with 6 Ca. Through its 6 O, Np shares edges with 3 Cr, and corners with 6 Ca.", "The formation energy is relative to fcc Ca, antiferromagnetic bcc Cr, α-Np and O₂ molecules.", "The magnetic order is undecided, since the lowest states are too close to rank with confidence.", "The gap depends on the order: in r²SCAN and on the same k-points, another state, with opposed spins and no net moment, has a gap that is 0.13 eV wider.", "The starting structure's symmetry leaves electrons in a partly filled degenerate level, so strains that split it were tried too, and led to this state.", "The band gap is indirect, from Γ to the zone-boundary point k = (0, 1, 0). Both edges of the gap belong to the majority spin. The least direct gap within one spin lies at a point near k = (0.23, 1, −0.41). r²SCAN puts the filled 5f levels of neptunium too high and the empty ones too low, so the real gap may be much wider than r²SCAN's, as it was by 1.5 to 2 eV in our tests of three dioxides. Here k is in the reciprocal axes of the conventional cell."]}, "run_times": {"relaxation_and_ground_state": ["The learned potential PET-OMat, first guess at the structure, which DFT may not use (18 atoms): 10 s on 4 vCPUs (AMD EPYC).", "r²SCAN single point, 3 runs (18 atoms): from 30 s (150 k-points, light settings) to 56 s (48 k-points, spin-polarised) on 4 vCPUs (Intel Xeon), summing to 2.1 min.", "r²SCAN single point, 69 runs (spin-polarised): from 7 s (18 atoms, 150 k-points, light settings) to 9.5 min (36 atoms, 75 k-points, light settings) on 16 vCPUs, summing to 1.7 h.", "r²SCAN single point, 2 runs (36 atoms, 96 k-points, spin-polarised, light settings): 4.6 to 6.8 min each on 32 vCPUs (Intel Xeon).", "r²SCAN relaxation, 5 runs (spin-polarised): from 36 s (18 atoms, 196 k-points, 2 steps) to 7.3 min (36 atoms, 54 k-points, 11 steps) on 16 vCPUs, summing to 18 min.", "r²SCAN single point with band energies, 3 runs (18 atoms, spin-polarised): from 36 s (180 k-points, bands at 20 k-points) to 1.8 min (180 k-points, bands at 162 k-points) on 16 vCPUs (Intel Xeon), summing to 3.0 min.", "r²SCAN+SOC single point with band energies (18 atoms, 48 k-points, bands at 16 k-points): 2.6 min on 16 vCPUs (Intel Xeon).", "Together these used 40 vCPU-hours."]}}